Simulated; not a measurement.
{"formula": "Th4GeAsTe2", "space_group": "P2/m", "property": "orbital make-up of the electronic states", "method": {"name": "r²SCAN+rVV10, with Löwdin's projections of the states", "program": "our DFT code", "known_error": "In our tests on 61 crystals, our DFT code and VASP agreed within 0.05 eV on a centre and 1 point on a share nine times in ten, but another choice of orbitals often changes a share by 10 to 60% of itself, and typically moves a centre by 0.1 eV, or by 0.3 for an early metal's d and 0.7 for a metal's p."}, "notes": ["Our DFT code projects the states on free atoms' orbitals, made orthogonal by Löwdin's method, and our own script averages over energy, so counts and shares are approximate.", "A shell's centre is the mean energy of the middle 80% of its filled states, over all its element's atoms, and its marks are the means around their 10% and 90% points. Its count includes its share of the bonds, so a formally empty shell has one too.", "Energies are from the Fermi level, and states are counted down to −12 eV, or −17 for Th 6d, Ge 4s, Ge 4p, As 4s, As 4p, Te 5s and Te 5p. A shell may have gaps between its marks, so its centre is a mean and needn't be a level. Weight in a distant band can pull a mark far out, and the centre too.", "Densities of states are of both spins, and are converged to about 5%, except beside narrow peaks and in dips. Those at the Fermi level are averaged over about 0.1 eV, so beside a steep edge they take in its tail.", "The rest of the states lies in shells that aren't named, such as most elements' outer s, or in no orbital, as between the atoms. Most metals' empty p shells aren't projected on, so their neighbours' counts and shares take in part of that weight.", "The d shell of Th is wide enough to take in part of the neighbours' states, so its weight in the filled states and at the Fermi level can be too high.", "The f shell of Th is empty in the free atom, so its count is mixed in from other states, and its weight in the filled states and at the Fermi level depends much on the projection.", "These states are calculated without spin–orbit coupling, which would split Te 5p, Th 5f and Th 6d."], "values": {"filled_shells": {"Th 6d": {"electrons_per_atom": 2.8, "centre_eV": null, "lower_mark_eV": null, "upper_mark_eV": -0.5}, "Th 5f": {"electrons_per_atom": 0.5, "centre_eV": -1.86, "lower_mark_eV": -4.7, "upper_mark_eV": -0.2}, "Ge 4s": {"electrons_per_atom": 1.2, "centre_eV": -8.49, "lower_mark_eV": -8.6, "upper_mark_eV": -7.4}, "Ge 4p": {"electrons_per_atom": 2.9, "centre_eV": -2.3, "lower_mark_eV": -3.6, "upper_mark_eV": -1.7}, "As 4s": {"electrons_per_atom": 1.4, "centre_eV": -11.26, "lower_mark_eV": -11.4, "upper_mark_eV": -10.8}, "As 4p": {"electrons_per_atom": 3.5, "centre_eV": -3.5, "lower_mark_eV": -4.8, "upper_mark_eV": -2.8}, "Te 5s": {"electrons_per_atom": 1.6, "centre_eV": -12.49, "lower_mark_eV": -12.7, "upper_mark_eV": -11.8}, "Te 5p": {"electrons_per_atom": 4.3, "centre_eV": -4.28, "lower_mark_eV": -5.3, "upper_mark_eV": -2.9}}, "states_at_the_fermi_level_per_eV_per_atom": 0.7, "mean_states_per_eV_per_atom_in_ranges_from_the_fermi_level": {"−1.5 to 0 eV": 0.4, "−0.3 to 0 eV": 0.48, "0 to 0.3 eV": 0.84, "0 to 1.5 eV": 1.62}, "shares_at_the_fermi_level_percent": {"Th 6d": 58, "Th 5f": 31, "Te 5p": 2, "Ge 4p": 1, "As 4p": 1, "the rest": 6}, "states_at_the_fermi_level_per_eV_per_atom_of_its_element": {"Th 6d": 0.8, "Th 5f": 0.44, "Ge 4s": 0.003, "Ge 4p": 0.081, "As 4s": 0.002, "As 4p": 0.056, "Te 5s": 0.006, "Te 5p": 0.058}}, "structure": {"cell": {"a": 7.478, "b": 4.323, "c": 7.72, "beta": 108.88}, "sites": [["Th", "2m", 0.2609, 0, 0.7843], ["Th", "2n", 0.2381, 0.5, 0.2153], ["Ge", "1a", 0, 0, 0], ["As", "1e", 0.5, 0.5, 0], ["Te", "1f", 0, 0.5, 0.5], ["Te", "1g", 0.5, 0, 0.5]], "relaxed_in": "r²SCAN+rVV10", "starting_structure": "a calculated one from the Alexandria database"}, "ground_state": {"method": "r²SCAN+rVV10", "program": "our DFT code", "energy_above_hull_meV_per_atom": 0, "magnetic_order": "none"}, "notes_on_the_results": {"notes": ["Part of Th 6d lies far down, among the s bands, which pull its lower mark down to −8.1 eV, and can pull its centre too, which comes out at −2.94 eV, so neither is given as a value.", "Within 1.5 eV of the Fermi level the density of states, per eV and atom and averaged over about 0.1 eV, is highest (3.59) at +1.45 eV. Within 1.5 eV of the Fermi level it is lowest (0.18) at the lower end of that range."]}, "run_times": {"this_property": ["Our DFT code, r²SCAN+rVV10 single point with density of states (8 atoms, 200 k-points, 1,350-point k-mesh for the density of states): 78 s on 16 vCPUs (Intel Xeon)."]}}